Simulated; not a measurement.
{"formula": "Rh2MnGe", "space_group": "Fm-3m", "property": "surface energy and work function", "of": {"face": "(1 1 0)", "termination": "Rh2MnGe, with Rh2MnGe at 2.14 Å beneath it as cut"}, "method": {"name": "r²SCAN on a slab", "program": "dft", "known_error": "In our r²SCAN tests on four faces of Fe and Ni, work functions were 0.25 to 1.0 eV too low, and Fe's mean surface energy matched measurement; other magnets' are untested."}, "notes": ["The slab was started in the crystal's magnetic order, and no other was tried at the face.", "The surface stress is rough: in our test on one face of a metal, it went from 0.8 to 1.9 N/m with the mesh and the thickness.", "The moments are sizes, for each element's outermost atoms, however deep those lie. Each is within a sphere whose radius is about 0.4 of its atom's shortest bond, so a change in that bond at the face changes the value by that alone.", "The cut breaks 15.5 Mn–Ge (3.02 Å), 15.5 Rh–Ge (2.61 Å), 15.5 Rh–Mn (2.61 Å) and 15.5 Rh–Rh (3.02 Å) bonds per nm², for the two new faces together.", "The slab is bare and stoichiometric. A learned potential (PET-OMat) chose its cut and starting positions, from which r²SCAN relaxed it. A reconstruction may have been missed, and no other thickness was tried.", "The remaining notes are on the crystal's structure and ground state.", "r²SCAN can give a metal moments that are too large, or that the real one lacks, and can choose the wrong order."], "structure": {"cell": {"a": 6.036}, "sites": [["Rh", "8c", 0.25, 0.25, 0.25], ["Mn", "4a", 0, 0, 0], ["Ge", "4b", 0.5, 0.5, 0.5]], "relaxed_in": "r²SCAN", "starting_structure": "a calculated one from the Materials Project", "slab": {"atoms": 20, "thickness_A": 10.7, "surface_cell": {"a": 4.27, "b": 6.04, "gamma": 90.0}}}, "values": {"surface_energy_J_per_m2": 1.54, "work_function_eV": 4.68, "tensile_surface_stress_averaged_over_directions_N_per_m": 3.7, "outer_atoms_move_out_from_slab_middle_A": {"Rh": -0.14, "Mn": 0.18, "Ge": 0.03}, "moment_within_spheres_of_topmost_atoms_μB": {"Rh": 0.24, "Mn": 4.18}, "their_moment_within_spheres_in_the_crystal_μB": {"Rh": 0.55, "Mn": 3.87}}, "ground_state": {"method": "r²SCAN", "program": "dft", "energy_above_hull_meV_per_atom": 0, "magnetic_order": "ferromagnetic"}, "run_times": {"this_property": ["The learned potential PET-OMat, first guess at the structure, which DFT may not use (4 atoms): 9 s on 4 vCPUs (Intel Xeon).", "The learned potential PET-OMat, screening and relaxations of candidate slabs, 3 runs (at most 96 atoms): from 22 s (1 face) to 56 s (8 faces) on 16 vCPUs, summing to 1.8 min.", "r²SCAN relaxation in a fixed cell, 5 runs (spin-polarised, cell with vacuum): from 27 s (12 atoms, 81 k-points, 5 steps) to 75 s (32 atoms, 36 k-points, 4 steps) on 16 vCPUs (AMD EPYC), summing to 3.6 min.", "r²SCAN single point, 7 runs (spin-polarised): from 21 s (12 atoms, 169 k-points, cell with vacuum) to 84 s (8 atoms, 1,976 k-points) on 16 vCPUs (AMD EPYC), summing to 6.3 min.", "r²SCAN single point, 3 runs (4 atoms, spin-polarised): from 58 s (3,211 k-points) to 2.0 min (3,627 k-points) on 4 vCPUs, summing to 4.2 min.", "Together these used 3.4 vCPU-hours.", "These runs were for 5 cuts of its faces together."]}}